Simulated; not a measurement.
{"material": "amorphous Sn₃₈In₃₅Si₂₇ oxide", "nominal_atomic_percent": {"In": 12.39, "O": 64.6, "Si": 9.56, "Sn": 13.45}, "how_its_cells_were_made": "The learned potential PET-MAD-S 1.6 cooled 6 melts of about 98 atoms (starting temperature 3500 to 4300 K) at 77 to 95 K/ps, with its pressure corrected to DFT's, to 45% of their starting temperature, and then to 300 K in a few ps. VASP, in r²SCAN+rVV10 without spin, then relaxed each glass's atoms and volume at 0 K. Springs kept the hot anions from pairing. So fast a quench leaves more disorder than a real glass has, and the composition may really crystallise or unmix.", "cell": "Number 4 of 6. One cell's values scatter about the glass's.", "atoms_in_the_cell": {"In": 12, "O": 64, "Si": 10, "Sn": 13}, "structure": {"method": "A learned potential's quench, last relaxed in r²SCAN+rVV10 by our DFT code.", "cubic_cell_side_angstrom": 10.85, "positions_angstrom": {"In": [[2.09, 6.72, 8.51], [3.54, 9.36, 7.5], [1.66, 9.57, 10.39], [3.7, 8.74, 1.94], [7.86, 7.08, 1.23], [6.32, 3.92, 6.18], [7.89, 4.95, 9.41], [0.38, 7.7, 2.57], [9.47, 5.09, 6.41], [10.36, 8.28, 6.46], [9.67, 10.45, 1.14], [2.56, 4.04, 6.23]], "O": [[7.34, 0.03, 3.63], [0.17, 10.15, 5.98], [4.12, 4.63, 2.14], [9.97, 4.46, 8.32], [8.01, 9.08, 1.75], [2.43, 7.81, 6.68], [8.4, 4.21, 4.99], [6.57, 10.53, 6.13], [5.52, 2.07, 1.67], [0.79, 1.3, 2.78], [9.65, 6.41, 2.03], [6.38, 5.89, 1.97], [7.7, 3.21, 2.81], [5.81, 6.12, 9.6], [8.87, 8.63, 8.06], [0.95, 0.38, 0.48], [4.4, 3.2, 6.65], [2.02, 2.85, 0.89], [1.35, 1.43, 5.22], [1.9, 6.3, 2.94], [7.04, 8.29, 4.06], [6.33, 8.68, 9.66], [3.24, 0.94, 2.0], [4.94, 0.96, 4.45], [4.65, 7.32, 0.56], [0.09, 7.38, 8.48], [8.53, 2.61, 9.28], [6.3, 2.19, 7.97], [3.77, 7.85, 9.01], [8.74, 7.08, 5.77], [2.19, 4.79, 8.17], [6.36, 8.02, 6.75], [7.21, 2.05, 5.21], [2.29, 2.3, 7.84], [10.47, 9.63, 2.9], [7.53, 4.97, 7.43], [1.64, 10.04, 8.43], [5.38, 3.79, 4.22], [5.51, 9.76, 2.16], [3.18, 4.88, 10.64], [8.07, 0.16, 8.52], [5.06, 10.54, 8.36], [2.48, 3.35, 3.59], [3.18, 0.29, 6.57], [6.37, 6.01, 5.14], [3.48, 5.61, 5.21], [0.54, 4.27, 5.6], [3.74, 9.96, 0.07], [1.8, 8.27, 1.09], [10.22, 9.04, 10.47], [8.89, 4.38, 0.53], [0.46, 7.41, 4.81], [8.71, 6.88, 10.11], [0.65, 5.37, 0.47], [0.37, 2.77, 9.83], [3.87, 1.95, 9.79], [10.36, 1.81, 7.52], [6.64, 1.16, 10.45], [6.47, 3.89, 10.67], [9.64, 1.95, 4.27], [2.33, 9.23, 3.79], [9.06, 1.45, 0.98], [4.25, 7.51, 3.6], [0.05, 4.09, 2.5]], "Si": [[8.3, 2.81, 4.22], [6.46, 0.62, 4.89], [7.14, 7.4, 5.46], [9.65, 8.0, 9.35], [7.35, 1.49, 8.98], [5.16, 7.62, 9.88], [6.91, 9.48, 2.93], [10.1, 2.87, 8.7], [1.74, 1.36, 1.47], [10.16, 4.98, 1.32]], "Sn": [[5.06, 5.69, 3.69], [4.3, 2.4, 3.26], [0.9, 10.57, 4.14], [7.53, 2.63, 0.99], [1.16, 0.74, 7.15], [5.1, 5.22, 0.45], [0.49, 2.92, 4.11], [4.77, 0.73, 0.37], [2.49, 7.28, 4.71], [2.26, 3.33, 9.64], [4.34, 1.53, 7.75], [2.1, 4.71, 1.77], [6.91, 9.56, 7.89]]}}, "density": {"method": "The volume that VASP's r²SCAN+rVV10 gave after the learned potential's quench.", "known_error": "It was 4% from the measured density (root mean square) in 45 oxide glasses and dense films.", "g_per_cm3": 5.49}, "thermal_conductivity": {"method": "Calculated by the harmonic theory of Allen and Feldman, in r²SCAN+rVV10 without spin, by our plane-wave PAW DFT code. That relaxed the cell's atoms again at its volume, to 0.003 eV/Å, and found its force constants by perturbation theory, at 500 eV and Γ. They were interpolated to 4×4×4 wavevectors, with the long-ranged forces of the Born charges. A mode's diffusivity sums its couplings to the others by the heat flux, and we gave that sum's delta function a Gaussian's standard deviation of 1.2 meV, which is four spacings of the lower half of the modes. The modes have Bose–Einstein statistics, and the structure is frozen at every temperature. Anharmonicity, the long free paths of sound waves, any electrons' heat and a film's interfaces are left out.", "known_error": "It usually reads low, and it failed its check on films. For about 55 bulk oxide glasses at room temperature, it gave a median 0.8 of the measured value, and 0.65 to 1.1 for eight in ten. About a quarter of those were measured as diffusivities, which we multiplied by our own heat capacities. For 19 oxide and nitride films the median was 0.8 too, but that range was 0.5 to 1.6, and it predicted the changes between one laboratory's films no better than assuming none. In–Zn and In–Ga–Zn oxides read 0.45 to 0.75, and no oxide of Hf or Zr could be checked. Other temperatures are nearly unchecked, and the cold values can be much lower still, as Si₃N₄'s was at 100 K.", "at_300_k_w_per_m_k": 0.647, "along_x_y_and_z_at_300_k_w_per_m_k": [0.627, 0.633, 0.682], "by_temperature_w_per_m_k": {"100 K": 0.379, "150 K": 0.488, "200 K": 0.561, "250 K": 0.611, "300 K": 0.647, "400 K": 0.693, "500 K": 0.719, "600 K": 0.735}}, "dielectric_response": {"method": "Perturbation theory in r²SCAN+rVV10 by our DFT code, on a shifted 2×2×2 mesh, with the ions' part from the harmonic modes at Γ. One soft mode can dominate that part in a cell.", "known_error": "These weren't themselves checked against measurements. In 356 oxide cells both constants were a median 2% above those of a method in VASP, whose static constant erred by about 25% against measured oxides. That one was 1.6 to 1.8 times too high for five of nine films with much La or Zr, and only 0.4 to 0.6 of the four highest measured constants, those of Nb₂O₅, SrTa₂O₆, LaLuO₃ and a bismuth borate.", "electronic_dielectric_constant": 3.67, "static_dielectric_constant": 11.7, "mean_born_charges_e": {"In": 3.27, "O": -1.96, "Si": 3.36, "Sn": 4.02}}, "run_times": ["r²SCAN+rVV10 relaxation, perturbation theory with a field and Allen–Feldman sums in our DFT code (99 atoms): 623 s on 16 vCPUs (AMD EPYC)."]}